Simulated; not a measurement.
{"property": "capture of carriers at a defect's level", "host": "zinc-blende InP", "formula": "InP", "space_group": "F-43m", "defect": "Ag on a site of In", "symbol": "Ag_In", "level": "(-1/-2)", "series": ["Capture at the levels of Ag_In in zinc-blende InP", "Capture at the (-1/-2) level of Ag_In in zinc-blende InP, alone and with a neighbouring defect", "Capture at the (-1/-2) level of defects on a site of In in zinc-blende InP", "Capture at the (-1/-2) level of Ag on a cation's site, in several hosts"], "method": "Every value is calculated by DFT, and not measured, in our plane-wave PAW DFT code. Each is under its method's name: the screened hybrid HSE06; DD-r²SCAN, which is r²SCAN with a share of 1/ε∞ = 0.103 of unscreened exact exchange; the middle-range hybrid HISS; or plain r²SCAN, whose gap is too narrow. The cell has 216 sites, on r²SCAN's lattice, with one mean-value k-point and smooth cutoffs centred on 330 eV (HSE06 and HISS) and 420 eV (DD-r²SCAN and r²SCAN). Each charge's start came from a search of many sites, shapes and spins in r²SCAN and HSE06. HSE06 relaxed those starts. To find two states that a downhill path joins, one charge's structure is then given the other charge and relaxed. Each method relaxed both states at those spins, and followed each along the line through the minima, with closed shells kept unpolarised. Lower electronic states were searched for at both minima's structures, and not at the other points. The points take a looser SCF tolerance than the default, which moved a test's energy by under 0.2 meV. Where the carrier leaves its orbital on the defect, the difference of the two curves is extended as a straight line. Levels have Kumagai and Oba's correction (Phys. Rev. B 89, 195205), and count from that method's own band edges. The ions beyond the cell are added, as a second vibration that a point charge displaces, to the relaxation energies, Huang–Rhys factors, light, barriers and cross-sections. Cross-sections follow Alkauskas, Yan and Van de Walle (Phys. Rev. B 90, 075202), on each method's anharmonic curves. All take HSE06's electron–phonon coupling with the bands within 26 meV of the edge, uncorrected for the cell's charge, and a point charge's Sommerfeld factor at HSE06's harmonic mean mass. That analysis is by our own code. There is no spin–orbit coupling, dispersion term, vibrational entropy or narrowing of the gap by vibrations.", "lab_check": {"result": "This kind missed most of the marks that were set before it was compared with measurements. Only its levels passed. The figures are HSE06's, mostly for Si, Ge and GaN, and no gate oxide or silicon nitride was checked.", "levels": "Passed in HSE06 and DD-r²SCAN, and missed in the other two. 55 of 57 were found, and missed by 0.13 eV on average (10% of the gap), and by up to 0.67. DD-r²SCAN's missed by 0.13, HISS's by 0.18 and r²SCAN's by 0.28. Differences within a host missed by 0.14 eV, which is 90% of their mean size, though those over 0.2 eV had the right sign in 93% of pairs. The only three in oxides (Ga₂O₃ and ZnO) were all about 0.4 eV too shallow (34 to 71% of their depth). HSE06's gaps of GaN and AlN are 8% too narrow, and the other hybrids' 5 to 16% too wide. Oxides' gaps may be further off.", "relaxation_energies": "Missed. 20 were too large by 0.17 eV on average (53% of the measured mean), as an offset and not a factor, and the other hybrids' were larger still. In GaN about 0.07 eV of that comes from how the measured ones are defined. Changes within a host were good to 28%, and those over 0.1 eV had the right sign in 96% of pairs. Ten phonon energies were 37% too low, largely as they leave out the ions beyond the cell.", "light": "Missed. All 16 energies were too low, by 0.45 eV on average (17%; DD-r²SCAN's missed by 12% and HISS's by 11%) and by up to 1.3 in ZnO, though changes over 0.2 eV within a host all had the right sign. Ten widths in GaN were within 11% on average, but their order was unreliable.", "cross_sections": "Missed badly. 30 of 44 got a value. The 16 that release under three times their relaxation energy were off by a median factor of 10, and by up to 10⁵. The other 14 were off by a median factor of about 6,000, and by up to 10¹⁰ or more, nearly all too low, as were all 7 at attractive centres.", "barriers": "Missed. The cross-sections' own had a value for only 11, which missed by 0.02 eV on average, or as much as their size. Of the 16 classical barriers on the curves, 8 were under 0.1 eV, and the rest were 0.12 to 2.3 eV. So a high barrier or a small cross-section here doesn't show that the real capture is slow."}, "known_error": "A random sample, of 69 levels of 25 defects, was repeated in HSE06 in a cell about twice as large, at one k-point. In gaps over 2 eV the levels moved by 0.3% of the gap on average, the relaxation energies by 1.5% of their mean and the barriers by 5% of theirs. In narrower gaps those were 1.3%, 7% and 27%, the last mostly in a few cases. Cross-sections typically moved under twofold, but at worst by over 10⁵ (in Ge). By the later, fuller set of those repeats, about one in nine distances between the minima, and one in seven Huang–Rhys factors, moved by 10% or more. Searching 26 crossings in all coordinates changed their barriers by about 20% of their mean, and lowered 5 by over 0.1 eV. In a small cell, VASP's HSE06 repeated 172 sums of the two relaxation energies to 0.3% of their mean in the wider gaps, and to 0.5% in the narrower. In one more it ended in another electronic state, and was 55% higher. A barrier that rests on an extended curve is rough. Searching 47 defects again, with three times the random moves, found a state that was over 0.1 eV lower at 5 of their 154 stable charges (3%), all in oxides.", "definitions": "Q is the mass-weighted distance along the straight line from the higher charge's minimum (x = 0) to the lower's (x = 1). A charge's relaxation energy is its energy at the other's structure above its own minimum. Its phonon energy is from the cell's curvature along Q about that minimum, and its Huang–Rhys factor counts the phonons in its relaxation. A barrier on the curves is the least classical energy at which the two states meet, with the carrier at its band's edge. Tunnelling or a crossing off the line can make a real activation energy far lower, and a repulsive centre's field adds to it. Marcus's is (released − λ)²/4λ, for the mean relaxation energy λ, where the two are within twofold. A capture is inverted if it releases more than the final charge's relaxation energy. Light's energies are vertical ones, between the level and that band's edge. They're given where they lie in the gap and both charges keep the carrier on the defect, and don't show that it glows. A width is at half height, for a Gaussian. It takes one vibration along the line for all those in the cell, and so is narrower than they would give wherever soft and stiff ones both take part. A cross-section is for direct capture by many phonons alone, into one final structure, and is the coefficient over √(3kT/m), with the density-of-states mass. It leaves out capture through excited or hydrogen-like states, other vibrations, Auger capture and light, so a real one can be far larger. The carrier is taken to be in its band, though many oxides trap holes by themselves. A host's atom between the sites, with an empty site beside it, has sometimes just swung aside by about 1 Å, with its bonds whole. A small v is a vacancy.", "notes_with_values_in_HSE06_unless_they_name_another_method": ["Some of these results are doubtful; see the notes after them."], "band_gap_eV": {"HSE06": 1.35, "DD-r²SCAN": 1.48, "HISS": 1.73, "r²SCAN": 1.03}, "level_above_valence_band_eV": {"HSE06": 0.64, "DD-r²SCAN": 0.7, "HISS": 0.76, "r²SCAN": 0.53}, "distance_between_the_minima_u½Å": {"HSE06": 2.3, "DD-r²SCAN": 2.24, "HISS": 2.44, "r²SCAN": 2.07}, "longest_move_of_an_atom_Å": {"HSE06": 0.08, "DD-r²SCAN": 0.08, "HISS": 0.09, "r²SCAN": 0.07}, "part_of_each_relaxation_energy_from_ions_beyond_the_cell_eV": 0.03, "states": [{"charge": -1, "net_spin_μB": 1, "structure_in_HSE06": "One Ag lies on a 4-fold site of In, with 4 P at 2.49 to 2.53 Å.", "relaxation_energy_eV": {"HSE06": 0.12, "DD-r²SCAN": 0.12, "HISS": 0.15, "r²SCAN": 0.09}, "phonon_energy_meV": {"HSE06": 12, "DD-r²SCAN": 12, "HISS": 13, "r²SCAN": 11}, "Huang_Rhys_factor": {"HSE06": 8.3, "DD-r²SCAN": 7.9, "HISS": 10.0, "r²SCAN": 6.4}}, {"charge": -2, "net_spin_μB": 0, "structure_in_HSE06": "One Ag lies on a 4-fold site of In, with 4 P at 2.50 Å.", "relaxation_energy_eV": {"HSE06": 0.13, "DD-r²SCAN": 0.13, "HISS": 0.18, "r²SCAN": 0.1}, "phonon_energy_meV": {"HSE06": 13, "DD-r²SCAN": 13, "HISS": 15, "r²SCAN": 12}, "Huang_Rhys_factor": {"HSE06": 8.8, "DD-r²SCAN": 8.4, "HISS": 11.0, "r²SCAN": 6.7}}], "electron_capture": {"reaction": "Ag_In(-1) + e⁻ → Ag_In(-2)", "centre": "repulsive", "energy_released_eV": {"HSE06": 0.71, "DD-r²SCAN": 0.77, "HISS": 0.97, "r²SCAN": 0.5}, "barrier_on_the_curves_eV": {"HSE06": 0.53, "DD-r²SCAN": 0.7, "HISS": 0.72, "r²SCAN": 0.32}, "Marcus's_barrier_eV": {"HSE06": 0.66, "DD-r²SCAN": 0.88, "HISS": 0.99, "r²SCAN": 0.42}, "emitted_light_eV": {"HSE06": 0.57, "DD-r²SCAN": 0.65, "HISS": 0.8, "r²SCAN": 0.4}, "its_width_at_0_K_eV": {"HSE06": 0.12, "DD-r²SCAN": 0.12, "HISS": 0.14, "r²SCAN": 0.11}, "absorbed_light_that_frees_the_carrier_eV": {"HSE06": 0.83, "DD-r²SCAN": 0.89, "HISS": 1.13, "r²SCAN": 0.59}, "doubts_on_the_cross_section": "In HSE06 the capture releases over three times its relaxation energy, where one vibration gives far too little, and other routes usually take over.", "direct_multiphonon_cross_section_at_300_K_cm²": {"HSE06": 5.6e-24, "DD-r²SCAN": "under 1e-24", "HISS": "under 1e-24", "r²SCAN": 1.5e-21}, "in_HSE06": {"coupling_eV_per_u½Å": 0.001, "coupling_taken_at": "Ag_In(-2)", "Sommerfeld_factor_at_300_K": 0.18, "coefficient_at_300_K_cm³_per_s": 2.3e-16, "cross_section_cm²": {"150 K": "under 1e-24", "450 K": 2.8e-22}, "its_activation_energy_near_300_K_eV": 0.26}}, "hole_capture": {"reaction": "Ag_In(-2) + h⁺ → Ag_In(-1)", "centre": "attractive", "energy_released_eV": {"HSE06": 0.64, "DD-r²SCAN": 0.7, "HISS": 0.76, "r²SCAN": 0.53}, "barrier_rests_on_an_extended_curve_in": "HSE06, DD-r²SCAN, HISS and r²SCAN", "barrier_on_the_curves_eV": {"HSE06": 0.64, "DD-r²SCAN": 0.87, "HISS": 0.7, "r²SCAN": 0.67}, "Marcus's_barrier_eV": {"HSE06": 0.52, "DD-r²SCAN": 0.7, "HISS": 0.53, "r²SCAN": 0.48}, "emitted_light_eV": {"HSE06": 0.52, "DD-r²SCAN": 0.59, "HISS": 0.6, "r²SCAN": 0.43}, "its_width_at_0_K_eV": {"HSE06": 0.11, "DD-r²SCAN": 0.11, "HISS": 0.12, "r²SCAN": 0.1}, "absorbed_light_that_frees_the_carrier_eV": {"HSE06": 0.77, "DD-r²SCAN": 0.83, "HISS": 0.93, "r²SCAN": 0.63}, "doubts_on_the_cross_section": "In HSE06 the capture releases over three times its relaxation energy, where one vibration gives far too little, and other routes usually take over. An attractive centre often captures much faster through its hydrogen-like states.", "direct_multiphonon_cross_section_at_300_K_cm²": {"HSE06": 1.2e-19, "DD-r²SCAN": 1.8e-21, "HISS": 1.4e-20, "r²SCAN": 4.4e-19}, "its_range_among_the_hybrids_in_decades": 1.8, "in_HSE06": {"coupling_eV_per_u½Å": 0.017, "coupling_taken_at": "Ag_In(-1)", "Sommerfeld_factor_at_300_K": 11.0, "coefficient_at_300_K_cm³_per_s": 1.8e-12, "cross_section_cm²": {"150 K": 2.2e-21, "450 K": 2.5e-18}, "its_activation_energy_near_300_K_eV": 0.18}}, "agreement_between_methods": {"the_level_lies": {"in the gap's lower half": "HSE06, DD-r²SCAN and HISS", "in the gap's upper half": "r²SCAN"}, "the_lower_barrier_on_the_curves_is": {"the electron's": "HSE06, DD-r²SCAN and r²SCAN", "neither, within 0.05 eV or both too high": "HISS"}, "the_electron's_capture_is": {"inverted": "HSE06, DD-r²SCAN, HISS and r²SCAN"}, "the_hole's_capture_is": {"inverted": "HSE06, DD-r²SCAN, HISS and r²SCAN"}, "range_of_λ_among_the_hybrids_as_percent_of_its_mean": 31}, "atoms_in_HSE06": {"orbital_that_takes_the_carrier": "By Löwdin's projections at x = 0.5 and one k-point, which can make like atoms differ, it has 31% on P4 (mostly p), 11% on Ag1 (mostly d), 8% on P1 (mostly p) and 6% on P2 (mostly p), and 11% on the half of the atoms that is furthest from the defect.", "bonds_and_near_distances_that_change_most_Å_from_-1_to_-2": ["In3–P4 2.559 → 2.508", "In4–P4 2.554 → 2.508", "In1–P1 2.547 → 2.507", "In5–P4 2.542 → 2.508", "P2–In2 2.540 → 2.507", "P4–Ag1 2.531 → 2.502"], "columns": "atom | place at x = 0, in Å from the defect's middle | move to x = 1, in Å | moments at x = 0 and 1, in μB | Bader charges likewise", "nearest_atoms": ["Ag1 | 0.00 0.00 0.00 | -0.03 -0.01 0.01 | 0.16 0.00 | 0.17 0.14", "P1 | 1.38 -1.52 -1.41 | 0.03 0.06 -0.02 | 0.08 0.00 | -0.85 -0.87", "P2 | 1.39 1.42 1.51 | 0.03 0.01 -0.05 | 0.06 0.00 | -0.86 -0.87", "P3 | -1.49 1.42 -1.42 | 0.02 0.01 -0.01 | 0.02 0.00 | -0.88 -0.87", "P4 | -1.44 -1.48 1.46 | -0.03 0.02 -0.01 | 0.30 0.00 | -0.75 -0.87", "In1 | 2.86 -0.06 -2.88 | 0.03 -0.01 -0.02 | 0.02 0.00 | 0.97 0.97", "In2 | 2.87 2.89 0.06 | 0.03 0.01 0.00 | 0.02 0.00 | 0.97 0.97", "In3 | -2.93 0.01 2.93 | -0.02 -0.07 0.01 | 0.02 0.00 | 0.98 0.97", "In4 | -2.94 -2.94 -0.01 | -0.01 0.00 0.07 | 0.02 0.00 | 0.98 0.97", "In5 | -0.01 -2.96 2.95 | -0.07 0.02 -0.02 | 0.01 0.00 | 0.98 0.97"]}, "curves_in_HSE06": {"columns": "x | Q in u½Å | the cell's energy in eV above its own minimum, of Ag_In(-1) | of Ag_In(-2). Brackets mark a point that the curve leaves out, as one charge's electrons are changing their state there or before it, and a dash one that wasn't obtained.", "points": ["-5.34 | -12.26 | 2.587 | 3.835", "-3.88 | -8.90 | 1.392 | 2.347", "-2.52 | -5.79 | 0.596 | 1.259", "-1.22 | -2.81 | 0.141 | 0.514", "0.00 | 0.00 | 0.000 | 0.106", "0.25 | 0.57 | 0.006 | 0.060", "0.50 | 1.15 | 0.024 | 0.027", "0.75 | 1.72 | 0.053 | 0.007", "1.00 | 2.30 | 0.094 | 0.000", "2.14 | 4.92 | (0.292) | 0.143", "3.34 | 7.66 | – | 0.605", "4.54 | 10.42 | – | 1.403", "5.80 | 13.31 | – | 2.602"]}, "host_crystal": {"primitive_cell_Å": ["2.9534 -2.9534 0.0000", "-2.9534 0.0000 -2.9533", "2.9534 2.9534 0.0000"], "supercell_matrix": [[-3, -6, -3], [-3, 0, 3], [-3, 0, -3]], "nearest_image_Å": 17.7, "means_over_directions_in_r²SCAN": {"optical_permittivity": 9.74, "static_permittivity": 12.7, "mean_longitudinal_optical_phonon_meV": 42}, "masses_of_one_band_and_valley_in_HSE06": {"electron": {"density_of_states": 0.081, "harmonic_mean": 0.081}, "hole": {"density_of_states": 0.68, "harmonic_mean": 0.17}}}, "notes_on_the_results": {"notes_with_values_in_HSE06_unless_they_name_another_method": ["In this host bonds that should be equal can come out slightly unequal. "]}, "run_times": ["HSE06 relaxation and search for lower electronic states in our DFT code, 3 runs (216 atoms): 31 to 46 s each on one H100.", "HSE06 in our DFT code: both charges' relaxations, the points of both curves, and the searches for lower electronic states (216 atoms): 401 s on one H100.", "HSE06 relaxation of the perfect supercell, and band edges in the primitive cell, in our DFT code (216 atoms): 14 s on one H100.", "HSE06 electron–phonon couplings with the band edges in our DFT code (216 atoms): 247 s on one H100.", "DD-r²SCAN in our DFT code: both charges' relaxations, the points of both curves, and the searches for lower electronic states (216 atoms): 554 s on one H100.", "DD-r²SCAN relaxation of the perfect supercell, and band edges in the primitive cell, in our DFT code (216 atoms): 22 s on one H100.", "HISS in our DFT code: both charges' relaxations, the points of both curves, and the searches for lower electronic states (216 atoms): 403 s on one H100.", "HISS relaxation of the perfect supercell, and band edges in the primitive cell, in our DFT code (216 atoms): 26 s on one H100.", "r²SCAN in our DFT code: both charges' relaxations, the points of both curves, and the searches for lower electronic states (216 atoms): 2,653 s on 32 vCPUs (AMD EPYC 9755).", "r²SCAN relaxation of the perfect supercell, and band edges in the primitive cell, in our DFT code (216 atoms): 84 s on 32 vCPUs (Intel Xeon)."]}